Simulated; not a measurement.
{"formula": "MgSn2Sb2", "space_group": "Cmc2_1", "property": "Bader charges", "method": {"name": "r²SCAN+rVV10, with Bader's analysis of the density", "program": "our DFT code", "known_error": "In our tests on over 100 crystals, our DFT code's and VASP's mean charges of an element differed by 0.01 e in the median, and by about 0.3 e at most, in perchlorates, where our DFT code's match a calculation with all the electrons."}, "notes": ["Sites are numbered by element in the order of the structure's list, and are given only where an element's atoms differ by 0.05 e or more.", "A Bader charge is not an oxidation state: in a salt it's usually smaller, and in an alloy it also counts how the atoms share the space.", "Our own script averages the atoms' charges, and gives any maximum of the density on a bond between two like atoms of a non-metal or metalloid to those atoms.", "Electrons between the atoms, as in an electride, count as an atom's unless the density has a maximum there.", "The values leave out spin–orbit coupling."], "structure": {"cell": {"a": 4.639, "b": 17.506, "c": 7.01}, "sites": [["Mg", "4a", 0, 0.0947, 0], ["Sn", "4a", 0, 0.3078, 0.1719], ["Sn", "4a", 0, 0.4712, 0.803], ["Sb", "4a", 0, 0.0714, 0.5908], ["Sb", "4a", 0, 0.3151, 0.6052]], "relaxed_in": "r²SCAN+rVV10", "starting_structure": "a calculated one from the Open Quantum Materials Database"}, "values": {"mean_charges_e": {"Mg": 1.52, "Sn": 0.27, "Sb": -1.03}, "charges_of_unlike_sites_e": {"Sn1": 0.39, "Sn2": 0.15}, "mean_basin_volumes_Å3": {"Mg": 7.9, "Sn": 28.3, "Sb": 38.9}}, "ground_state": {"method": "r²SCAN+rVV10", "program": "our DFT code", "energy_above_hull_meV_per_atom": 140, "magnetic_order": "none"}, "run_times": {"this_property": ["Our DFT code, r²SCAN+rVV10 single point with Bader charges (10 atoms, 360 k-points): 20 s on 16 vCPUs (AMD EPYC)."]}}